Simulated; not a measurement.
{"formula": "Sr2CaMoO6", "space_group": "Pmmn", "property": "spontaneous polarisation and its reversal", "method": {"name": "the symmetry of the structure as r²SCAN relaxed it, within 0.03 Å", "program": "dft", "known_error": "A shallow polar well can be lost in this method, as that of SbSI, a real ferroelectric, was in our tests."}, "notes": ["The remaining notes are on the crystal's structure and ground state.", "A real form can lie above another if it is made at high pressure or temperature. DFT can also misrank two forms, as r²SCAN puts rutile above anatase, and hcp Co above bcc.", "The gap in r²SCAN is typically 20 to 30% too narrow, by our tests."], "structure": {"origin_choice": 2, "cell": {"a": 5.759, "b": 8.22, "c": 6.008}, "sites": [["Sr", "4e", 0.25, 0.0132, 0.2032], ["Ca", "2a", 0.25, 0.25, 0.7278], ["Mo", "2b", 0.25, 0.75, 0.7586], ["O", "4e", 0.25, 0.5188, 0.7787], ["O", "4f", 0.5058, 0.25, 0.4444], ["O", "4f", 0.5202, 0.25, 0.9977]], "relaxed_in": "r²SCAN", "starting_structure": "a calculated one from the Materials Project"}, "values": {"spontaneous_polarisation_μC_per_cm2": 0}, "ground_state": {"method": "r²SCAN", "program": "dft", "energy_above_hull_meV_per_atom": 63, "magnetic_order": "none"}, "notes_on_the_results": {"notes": ["The polar starting structure relaxes into one that isn't polar, and so has nothing to reverse.", "The remaining notes are on the crystal's structure and ground state.", "The crystal's relaxation began in space group Pmm2 with 20 atoms in the primitive cell, and ended within 0.03 Å of the higher symmetry of space group Pmmn.", "The crystal lies 63 meV per atom above another structure of this formula, a measured one (COD 1536764) in space group P2_1/c."]}}